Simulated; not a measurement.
{"formula": "Cs2AgBiCl6", "space_group": "Fm-3m", "property": "relaxed structure and ground state", "method": {"name": "r²SCAN0", "program": "dft", "in_general": "The crystal is relaxed with density functional theory in a plane-wave PAW code, using r²SCAN0, a hybrid of r²SCAN with a quarter of exact exchange, with spin. DFT starts from a learned potential's guess (PET-MAD or PET-OMat) where that lies near the starting structure, and from the starting structure too where the guess goes far. A few collinear magnetic orders are tried wherever a moment survives, and the relaxation keeps the starting symmetry unless such an order lowers it. All this is at 0 K, for perfectly ordered crystals, without zero-point energy, spin–orbit coupling, a Hubbard U or long-range dispersion forces. Here r²SCAN relaxes each crystal first and searches its magnetic orders. r²SCAN0 then relaxes it again on a coarser k-mesh, and its energy is corrected to the usual mesh by the change that r²SCAN shows between the two. In HSE06, where we tested it, that leaves an error of about 2 meV per atom in an insulator, and up to 20 in a metal. Where both functionals give a crystal no moments and a gap of over 0.15 eV, and r²SCAN shows that the coarser mesh displaces its structure, that is corrected in the same way.", "caveats": ["Spin–orbit coupling, which is left out, may narrow this gap. In our tests on 266 insulators with bismuth, pooled over methods from PBE and r²SCAN to hybrids and G₀W₀, it took 0.45 eV off the gap in the median, and up to 1.7."]}, "structure": {"cell": {"a": 10.804}, "sites": [["Cs", "8c", 0.25, 0.25, 0.25], ["Ag", "4a", 0, 0, 0], ["Bi", "4b", 0.5, 0.5, 0.5], ["Cl", "24e", 0.251, 0, 0]], "relaxed_in": "r²SCAN0", "starting_structure": "a measured one from the Crystallography Open Database", "before_relaxation": {"space_group": "Fm-3m", "cell": {"a": 10.793}, "sites": [["Cs", "8c", 0.25, 0.25, 0.25], ["Ag", "4a", 0, 0, 0], ["Bi", "4b", 0.5, 0.5, 0.5], ["Cl", "24e", 0.2522, 0, 0]]}}, "values": {"volume_Å3_per_atom": 31.53, "density_g_per_cm3": 4.19, "formation_energy_eV_per_atom": -1.601, "band_gap_eV": 3.83, "least_direct_gap_eV": 4.88, "magnetic_order": "none"}, "measured": ["Measured at an unlisted temperature: a = 10.793 Å (Gao et al., RSC Advances, 2024; COD 7249637). The relaxed volume is 0.3% larger. In the measured cell, the relaxed fractional coordinates put every atom within 0.02 Å of its measured place."], "notes_on_the_results": {"notes": ["Relaxed Cs₂AgBiCl₆: space group Fm-3m, 10 atoms in the primitive cell, 31.53 Å³ per atom, 4.19 g/cm³", "Neighbours: Cs has 12 Cl at 3.82 Å [CsCl₁₂ cuboctahedron]. Ag has 6 Cl at 2.71 Å [AgCl₆ octahedron]. Bi has 6 Cl at 2.69 Å [BiCl₆ octahedron]. Cl has 1 Bi at 2.69 Å, 1 Ag at 2.71 Å (Bi–Cl–Ag 180°) and 4 Cs at 3.82 Å.", "Formation energy: −1.601 eV per atom, from bcc Cs (space group Im-3m), fcc Ag (space group Fm-3m), rhombohedral Bi (space group R-3m) and Cl₂ molecules.", "Magnetism: no moments.", "r²SCAN had relaxed the crystal to 31.65 Å³ per atom.", "Band gap (r²SCAN0): 3.83 eV, indirect, from X to L. The least direct gap is 4.88 eV, at a point near k = (0.75, 0.5, 0.25). Spin–orbit coupling, which is left out, may narrow this gap. In our tests on 266 insulators with bismuth, pooled over methods from PBE and r²SCAN to hybrids and G₀W₀, it took 0.45 eV off the gap in the median, and up to 1.7. On this structure r²SCAN's gap is 2.24 eV, and its least direct gap is 3.23 eV. Here k is in the reciprocal axes of the conventional cell."]}, "run_times": {"this_calculation": ["r²SCAN single point, 4 runs (10 atoms): from 2 s (16 k-points) to 8 s (3×3×3 k-mesh, spin-polarised) on 4 vCPUs, summing to 20 s.", "r²SCAN relaxation (10 atoms, 3×3×3 k-mesh, 3 steps): 9 s on 4 vCPUs (Intel Xeon).", "r²SCAN0 relaxation (10 atoms, 16 k-points, 4 steps): 32 s on 16 vCPUs (AMD EPYC).", "r²SCAN single point with band energies, 3 runs (10 atoms, 3×3×3 k-mesh): from 5 s (bands at 22 k-points) to 8 s (bands at 15 k-points) on 4 vCPUs, summing to 18 s.", "r²SCAN0 single point with band energies (10 atoms, 3×3×3 k-mesh, bands at 3 k-points): 26 s on 16 vCPUs (AMD EPYC).", "Together these used 19 vCPU-minutes."]}}